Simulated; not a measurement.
{"formula": "LaAgGe2S6", "space_group": "C2/c", "property": "band gap under pressure", "method": {"name": "r²SCAN, from cells of slightly less and more volume with the shape and atoms relaxed, at 0 K", "program": "dft", "known_error": "In our tests of r²SCAN on nine mostly stiff crystals without moments, the gap's dE/d ln V was on average 1.0 eV from the measured one and its dE/dP 7 meV per GPa, though a soft crystal's error per GPa can be many times that."}, "notes": ["The remaining notes are on the crystal's structure and ground state.", "r²SCAN puts Cu's and Ag's filled d levels too high, so such a compound's gap is typically 0.6 to 1.1 eV too narrow, and can close."], "caution": "Some of these results are doubtful; see the notes after them.", "structure": {"cell": {"a": 13.208, "b": 11.428, "c": 6.865, "beta": 111.1}, "sites": [["Ag", "4e", 0, 0.2691, 0.25], ["La", "4e", 0, 0.852, 0.25], ["Ge", "8f", 0.2026, 0.4318, 0.728], ["S", "8f", 0.1192, 0.0606, 0.1607], ["S", "8f", 0.1311, 0.428, 0.9838], ["S", "8f", 0.1453, 0.2601, 0.588]], "relaxed_in": "r²SCAN", "starting_structure": "a calculated one from the Alexandria database"}, "values": {"gap_slope_with_pressure_meV_per_GPa": null, "gap_slope_with_log_volume_eV": null, "least_direct_gap_slope_with_log_volume_eV": null, "hydrostatic_bulk_modulus_GPa": 26.9}, "ground_state": {"method": "r²SCAN", "program": "dft", "energy_above_hull_meV_per_atom": 86, "band_gap_eV": 1.84, "magnetic_order": "none"}, "notes_on_the_results": {"notes": ["With 2% less and more volume (steps of 0.02 in ln V), and the shape and atoms relaxed, the pressure changes by +0.61 and −0.46 GPa, which is a bulk modulus of 26.9 GPa. Each 1% of volume changes a by −0.01%, b by 1.00% and c by −0.14%, and the angles too.", "The r²SCAN gap changes by −77 meV when squeezed and by +44 meV when stretched. Those make no single slope. The squeezed side alone gives a dE/d ln V of 3.85 eV and the stretched side 2.20, and neither counts as a result.", "The least direct gap changes by −99 meV when squeezed and by +83 meV when stretched. Those make no single slope. The squeezed side alone gives a dE/d ln V of 4.93 eV and the stretched side 4.15, and neither counts as a result.", "In this method a strain lowers the structure's energy, so it is mechanically unstable, and these results are for it with its symmetry kept."]}, "run_times": {"this_property": ["r²SCAN relaxation in a fixed cell, 9 runs (20 atoms, 90 k-points): from 15 s (3 steps) to 65 s (6 steps) on 16 vCPUs, summing to 5.8 min.", "r²SCAN single point with band energies, 3 runs (20 atoms, 24 k-points): from 19 s to 21 s (both of those: bands at 52 k-points) on 16 vCPUs (Intel Xeon), summing to 60 s.", "Together these used 1.8 vCPU-hours."]}}